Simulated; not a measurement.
{"material": "amorphous SiO₂/largely crystalline HfO₂ with an oxide layer of Tm, at 10.9×10¹⁴ cations/cm²", "family": "thinner and thicker dipole layers between amorphous silica and largely crystalline hafnia", "design": {"dopant": "Tm", "codopant": null, "share": 50, "cations": 12}, "added_cations_1e14_per_cm2": {"Tm": 10.88}, "method": "Learned potentials made this structure. NEP89 quenched the two films, and PET-MAD relaxed them, and then, with every mass set to 25 u, melted the middle of the stack at 5000 K, held it at 3200 K for 4.5 ps, cooled it to 1400 K in 9 ps and then to 100 K, and relaxed it. r²SCAN in our DFT code at 500 eV (PAW, Γ point, dipole correction) then relaxed it for up to 12 steps, towards 0.12 eV/Å. Atoms tagged 0 stayed where the potentials put them, and those tagged 2 moved as one body. The undoped stacks' and crystalline oxides' values were calculated beforehand in our DFT code, with the same PAW files. A threshold shift is the vacuum step of a blank, which is the same stack with a layer of HfO₂, less this stack's. The learned potential is poor for open 4f shells, so it melted Lu in place of Tm, and only the DFT relaxation tells the two apart. There Tm is trivalent, with its 4f electrons held in the core, so their levels are left out of the gap. The blank's layer has as many cations as this one. What HSE06 adds to the blank is taken from a blank with eight. No cell was tested for whether bonds still join the silica to the hafnia.", "check_against_measurements": "At this dose the method failed its check. With La, Al and Y, mean shifts from the blank were 0.37 V off, where predicting no shift gives 0.29, though the three came out in the measured order. From the stack with no layer, which wasn't the check's zero, they were 0.20 V off. The measured values were interpolated or scaled from other doses, and the other elements and quantities are unchecked at this one. No measured shift was compared for Tm.", "limits": "There is no silicon channel, gate metal or fixed charge, and the layer was put at the interface by hand. The potentials have no explicit long-range electrostatics. PET-MAD's energies favour large dipoles more than r²SCAN's do, so it probably exaggerates differences between layers. The slab's free faces can set its gap. The melt's height is fixed by an assumed volume for each oxide, which the added thickness mostly repeats.", "note": "This is one small glass. Its step scatters from glass to glass by 0.6 to 1.2 V, depending on the layer, so only the mean of many is a prediction. A state's shares are as our DFT code divides it among the atoms, and another division would give other shares.", "caution": "Some of these results are doubtful; see the notes after them.", "zero_of_the_shifts": "The blank only adds HfO₂ to HfO₂, which should shift nothing, yet its vacuum step lies 0.41 ± 0.05 V from that of the stack with no layer, for an unknown cause. So the zero of these shifts is unsure by about that much, and those from the blank were mostly more negative than the measured ones. This layer's mean shift is negative from the blank and positive from the stack with no layer, so the calculation doesn't show which way it moves a threshold.", "threshold_shift_of_all_cells_V": {"mean": -0.392, "standard_error": 0.08, "cells": 128, "mean_from_the_stack_with_no_layer": 0.018}, "r2SCAN": {"vacuum_step_hafnia_less_silica_eV": -1.157, "slab_gap_eV": 3.913, "highest_filled_state_shares": {"O": 0.93, "Si": 0.0, "Hf": 0.03, "Tm": 0.04}, "lowest_empty_state_shares": {"O": 0.56, "Si": 0.01, "Hf": 0.28, "Tm": 0.15}, "threshold_shift_V": -0.5, "largest_force_left_eV_per_angstrom": 0.081, "dopants": {"Tm": {"effective_coordination_number": 5.19, "oxygen_bond_angstrom": 2.209, "share_of_its_oxygens_on_Si": 0.43, "share_of_its_oxygens_on_Hf": 0.7}}, "Si_O_Si_bridges": 38, "oxygens_on_one_Si": 20, "O_O_bonds": 0}, "structure_from_the_learned_potentials": {"cell_angstrom": [10.5, 10.5, 31.0], "elements": "O O O O O O O O Si O Si O O O Si O Si O O Si O Si O O Si Si Si O O O Si O O O Si O Si O O O Si O O O O O O O O Si Si Si Si O Si O O O O Si O O Si O Si O Si O O O Si Si Hf O O Hf Hf O O O O Hf O O O O O Hf O Hf O O O O Hf O O Hf O Hf O Hf O O O O O O Hf O O O O Hf Hf Hf O Hf O O Hf O O O Hf O Hf O O O Hf Hf O O Hf O Hf O O O Hf O Hf O O Tm Tm O Tm Tm O Tm O O Tm Tm O Tm O O Tm O Tm O O O O O O O O O Tm Tm", "tags": "001010101101101100101000000111100101010101101000101000101111001110101011212122221212212111121121211212122211222212112122112122122122112111121211111111111111111111111111111111", "positions_angstrom": [[5.346, 7.885, 5.786], [6.791, 5.822, 6.187], [10.242, 9.778, 12.516], [0.037, 2.566, 7.002], [5.361, 1.538, 15.0], [3.437, 4.273, 8.421], [6.744, 5.379, 13.475], [1.665, 0.792, 6.034], [1.556, 1.915, 15.376], [5.934, 0.647, 10.335], [1.586, 2.216, 6.796], [7.441, 4.743, 10.42], [5.196, 8.698, 12.425], [2.336, 8.826, 7.532], [7.505, 0.663, 9.859], [1.765, 3.894, 10.06], [7.77, 0.373, 6.635], [4.191, 5.452, 6.162], [5.964, 2.98, 11.593], [1.474, 7.513, 8.009], [4.045, 3.474, 13.455], [8.383, 5.905, 6.456], [7.542, 0.557, 8.23], [5.347, 9.317, 7.982], [9.937, 8.491, 6.246], [5.214, 8.133, 9.097], [2.143, 9.734, 6.171], [9.208, 5.38, 14.444], [7.819, 0.31, 13.279], [3.931, 8.222, 10.143], [8.018, 4.422, 13.978], [5.153, 6.782, 8.182], [8.458, 3.424, 8.321], [2.79, 1.377, 14.454], [2.932, 2.97, 9.236], [8.3, 10.042, 10.701], [5.375, 6.476, 6.585], [0.475, 7.337, 14.029], [8.534, 5.994, 8.081], [7.512, 3.833, 18.042], [9.028, 3.075, 6.823], [9.321, 6.81, 16.676], [9.941, 5.007, 9.95], [8.937, 9.77, 6.336], [0.32, 1.237, 14.622], [9.098, 7.178, 5.709], [3.725, 9.862, 5.73], [1.899, 6.135, 7.229], [8.101, 2.085, 10.433], [8.52, 4.809, 9.192], [8.682, 9.767, 12.282], [2.922, 4.879, 6.99], [5.168, 9.394, 6.354], [10.449, 7.977, 7.7], [1.614, 6.677, 13.06], [0.84, 8.941, 5.467], [6.52, 7.917, 9.989], [2.532, 7.962, 12.492], [1.667, 4.196, 21.894], [4.214, 1.983, 13.941], [6.382, 10.398, 5.921], [2.355, 1.893, 8.182], [3.994, 7.845, 11.746], [3.832, 2.203, 10.294], [0.666, 7.385, 20.121], [8.192, 1.866, 6.127], [5.063, 1.699, 11.187], [2.261, 3.598, 6.198], [1.446, 6.777, 9.506], [8.988, 4.465, 5.972], [1.001, 5.35, 10.264], [7.512, 3.3, 11.306], [3.902, 2.415, 25.108], [3.215, 0.301, 19.59], [2.613, 4.168, 25.478], [2.703, 5.923, 21.47], [1.236, 4.167, 24.008], [0.114, 9.418, 23.711], [7.894, 5.91, 23.517], [7.888, 9.412, 23.517], [3.773, 0.588, 21.965], [3.898, 9.415, 25.108], [1.739, 6.195, 19.681], [5.367, 5.916, 23.71], [5.052, 7.665, 25.529], [4.289, 5.322, 20.348], [2.64, 9.416, 23.525], [5.093, 0.739, 20.526], [9.665, 1.709, 17.195], [4.579, 5.356, 13.987], [6.839, 7.529, 21.726], [7.858, 7.664, 25.469], [6.643, 4.358, 21.781], [2.507, 5.961, 16.855], [1.235, 7.668, 24.01], [8.013, 8.301, 12.765], [2.607, 0.666, 25.48], [5.367, 7.302, 20.133], [5.828, 9.249, 19.763], [3.904, 5.915, 25.106], [7.117, 1.132, 17.003], [6.487, 4.167, 24.003], [6.934, 8.974, 15.552], [10.299, 7.668, 25.533], [5.054, 4.166, 25.53], [2.61, 7.668, 25.481], [2.294, 3.445, 19.063], [10.493, 4.67, 17.686], [9.147, 9.415, 25.101], [2.644, 5.919, 23.524], [0.116, 2.418, 23.712], [5.363, 9.418, 23.713], [2.083, 8.754, 16.034], [9.149, 2.416, 25.101], [3.688, 7.625, 16.432], [9.843, 2.273, 21.614], [5.05, 0.667, 25.532], [6.273, 3.1, 16.557], [7.857, 0.668, 25.466], [10.297, 0.666, 25.53], [8.087, 5.711, 21.477], [9.307, 4.184, 21.362], [7.86, 4.169, 25.478], [8.196, 9.881, 18.865], [6.48, 0.667, 24.0], [7.89, 2.424, 23.518], [3.338, 5.06, 18.422], [0.119, 5.918, 23.717], [10.301, 4.165, 25.532], [4.611, 2.711, 20.681], [1.233, 0.667, 24.008], [9.148, 5.914, 25.104], [9.642, 9.525, 15.357], [6.651, 1.883, 19.552], [6.483, 7.667, 24.0], [4.885, 3.804, 18.097], [8.472, 1.319, 18.798], [5.286, 4.513, 15.631], [1.021, 0.929, 21.845], [2.642, 2.413, 23.526], [0.716, 2.88, 17.917], [5.364, 2.418, 23.712], [6.046, 3.822, 19.814], [1.183, 7.521, 21.741], [4.69, 7.22, 14.852], [8.806, 0.993, 15.321], [2.629, 2.357, 21.214], [1.151, 8.791, 19.464], [2.436, 9.592, 21.299], [6.721, 6.937, 11.768], [10.274, 2.313, 19.62], [5.988, 9.949, 13.93], [9.605, 6.884, 20.09], [6.986, 5.869, 19.692], [8.685, 7.733, 14.914], [7.743, 9.506, 21.12], [4.334, 9.41, 17.23], [6.468, 9.661, 17.492], [3.785, 7.741, 21.254], [7.743, 3.248, 15.105], [8.764, 5.66, 18.246], [2.471, 5.743, 14.064], [0.893, 9.554, 14.26], [1.833, 1.306, 16.898], [4.589, 6.322, 12.001], [1.087, 5.782, 11.825], [6.443, 0.389, 21.918], [4.589, 1.021, 12.606], [4.559, 6.887, 18.267], [8.395, 3.57, 12.61], [8.765, 0.862, 20.949], [1.293, 3.451, 15.786], [0.571, 5.575, 15.737], [2.326, 9.991, 17.852]]}, "structure_after_r2SCAN": {"cell_angstrom": [10.5, 10.5, 31.0], "elements": "O O O O O O O O Si O Si O O O Si O Si O O Si O Si O O Si Si Si O O O Si O O O Si O Si O O O Si O O O O O O O O Si Si Si Si O Si O O O O Si O O Si O Si O Si O O O Si Si Hf O O Hf Hf O O O O Hf O O O O O Hf O Hf O O O O Hf O O Hf O Hf O Hf O O O O O O Hf O O O O Hf Hf Hf O Hf O O Hf O O O Hf O Hf O O O Hf Hf O O Hf O Hf O O O Hf O Hf O O Tm Tm O Tm Tm O Tm O O Tm Tm O Tm O O Tm O Tm O O O O O O O O O Tm Tm", "tags": "001010101101101100101000000111100101010101101000101000101111001110101011212122221212212111121121211212122211222212112122112122122122112111121211111111111111111111111111111111", "positions_angstrom": [[5.346, 7.885, 5.786], [6.791, 5.822, 6.187], [10.24, 9.734, 12.397], [0.037, 2.566, 7.002], [5.315, 1.557, 14.96], [3.437, 4.273, 8.421], [6.734, 5.32, 13.385], [1.665, 0.792, 6.034], [1.527, 1.907, 15.218], [5.939, 0.636, 10.303], [1.586, 2.216, 6.796], [7.44, 4.724, 10.413], [5.196, 8.684, 12.368], [2.336, 8.826, 7.532], [7.51, 0.649, 9.843], [1.75, 3.877, 10.041], [7.77, 0.373, 6.635], [4.191, 5.452, 6.162], [5.989, 2.952, 11.593], [1.474, 7.513, 8.009], [3.994, 3.453, 13.383], [8.383, 5.905, 6.456], [7.542, 0.557, 8.23], [5.347, 9.317, 7.982], [9.937, 8.491, 6.246], [5.214, 8.133, 9.097], [2.143, 9.734, 6.171], [9.182, 5.391, 14.383], [7.814, 0.276, 13.191], [3.917, 8.229, 10.107], [8.019, 4.404, 13.917], [5.153, 6.782, 8.182], [8.458, 3.424, 8.321], [2.76, 1.316, 14.32], [2.932, 2.97, 9.236], [8.3, 10.001, 10.634], [5.375, 6.476, 6.585], [0.462, 7.327, 13.95], [8.534, 5.994, 8.081], [7.542, 3.664, 18.011], [9.028, 3.075, 6.823], [9.321, 6.788, 16.637], [9.936, 5.003, 9.949], [8.937, 9.77, 6.336], [0.288, 1.248, 14.459], [9.098, 7.178, 5.709], [3.725, 9.862, 5.73], [1.899, 6.135, 7.229], [8.118, 2.06, 10.42], [8.52, 4.809, 9.192], [8.676, 9.728, 12.206], [2.922, 4.879, 6.99], [5.168, 9.394, 6.354], [10.449, 7.977, 7.7], [1.622, 6.682, 13.008], [0.84, 8.941, 5.467], [6.524, 7.921, 9.973], [2.526, 7.972, 12.438], [1.536, 4.185, 21.727], [4.186, 1.967, 13.868], [6.382, 10.398, 5.921], [2.355, 1.893, 8.182], [3.996, 7.833, 11.7], [3.855, 2.217, 10.277], [0.57, 7.367, 19.963], [8.192, 1.866, 6.127], [5.08, 1.688, 11.157], [2.261, 3.598, 6.198], [1.44, 6.77, 9.5], [8.988, 4.465, 5.972], [0.999, 5.338, 10.245], [7.532, 3.274, 11.29], [3.793, 2.411, 24.946], [3.114, 0.25, 19.423], [2.504, 4.164, 25.316], [2.595, 5.912, 21.31], [1.127, 4.163, 23.846], [0.005, 9.413, 23.549], [7.785, 5.906, 23.355], [7.78, 9.408, 23.354], [3.649, 0.573, 21.809], [3.79, 9.411, 24.946], [1.63, 6.171, 19.525], [5.258, 5.912, 23.548], [4.944, 7.661, 25.367], [4.195, 5.301, 20.225], [2.531, 9.411, 23.363], [4.973, 0.686, 20.378], [9.669, 1.656, 17.077], [4.587, 5.321, 13.905], [6.752, 7.53, 21.577], [7.749, 7.66, 25.307], [6.541, 4.35, 21.646], [2.506, 5.943, 16.741], [1.127, 7.664, 23.848], [8.011, 8.276, 12.713], [2.499, 0.661, 25.317], [5.286, 7.28, 20.004], [5.784, 9.21, 19.615], [3.795, 5.911, 24.944], [7.129, 1.115, 16.834], [6.378, 4.162, 23.841], [6.991, 8.993, 15.492], [10.19, 7.664, 25.371], [4.946, 4.162, 25.368], [2.501, 7.664, 25.319], [2.283, 3.414, 18.906], [10.48, 4.615, 17.532], [9.038, 9.411, 24.938], [2.535, 5.915, 23.362], [0.008, 2.413, 23.55], [5.254, 9.413, 23.551], [2.099, 8.705, 15.859], [9.04, 2.412, 24.939], [3.702, 7.592, 16.298], [9.772, 2.318, 21.452], [4.941, 0.662, 25.37], [6.244, 3.04, 16.454], [7.748, 0.664, 25.303], [10.188, 0.662, 25.367], [7.966, 5.72, 21.322], [9.174, 4.193, 21.089], [7.751, 4.164, 25.316], [8.165, 9.943, 18.75], [6.371, 0.663, 23.838], [7.782, 2.42, 23.355], [3.312, 5.037, 18.301], [0.01, 5.914, 23.554], [10.192, 4.16, 25.369], [4.525, 2.673, 20.55], [1.125, 0.663, 23.846], [9.04, 5.91, 24.941], [9.712, 9.508, 15.238], [6.478, 1.771, 19.329], [6.374, 7.663, 23.837], [4.88, 3.815, 17.964], [8.411, 1.398, 18.659], [5.303, 4.497, 15.532], [0.918, 0.903, 21.688], [2.533, 2.409, 23.364], [0.706, 2.836, 17.773], [5.255, 2.413, 23.55], [5.975, 3.735, 19.705], [1.073, 7.517, 21.579], [4.762, 7.202, 14.752], [8.798, 0.928, 15.219], [2.52, 2.34, 21.031], [1.056, 8.761, 19.293], [2.305, 9.576, 21.14], [6.737, 6.886, 11.717], [10.279, 2.307, 19.486], [5.975, 9.91, 13.876], [9.505, 6.888, 19.947], [6.887, 5.834, 19.537], [8.72, 7.721, 14.86], [7.673, 9.535, 20.946], [4.307, 9.396, 17.07], [6.431, 9.683, 17.409], [3.678, 7.727, 21.084], [7.734, 3.25, 15.05], [8.754, 5.568, 18.164], [2.493, 5.77, 14.017], [0.945, 9.565, 14.104], [1.807, 1.281, 16.731], [4.582, 6.309, 11.932], [1.097, 5.76, 11.803], [6.336, 0.374, 21.76], [4.602, 0.992, 12.562], [4.52, 6.885, 18.138], [8.439, 3.54, 12.576], [8.617, 0.977, 20.801], [1.303, 3.443, 15.626], [0.588, 5.564, 15.644], [2.256, 9.938, 17.671]]}, "notes_on_the_results": {"known_limit": "Where our DFT code holds a lanthanide's 4f shell in the core, it uses pslibrary's PAW files with an added f projector. That projector was set by agreement with VASP, so a repeat in VASP isn't wholly independent. "}, "run_times": ["melt and quench of 2 cells with the learned potential PET-MAD, 64 runs (174 atoms): 3,238 to 5,021 s each on 4 vCPUs (AMD EPYC).", "r²SCAN relaxation in our DFT code, 128 runs (174 atoms): 156 to 1,093 s each on 16 vCPUs (AMD EPYC, Intel Xeon).", "HSE06 single point in our DFT code, 4 runs (174 atoms): 609 to 1,750 s each on 16 vCPUs (AMD EPYC, Intel Xeon)."]}